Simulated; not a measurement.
{"property": "formation energy and charge levels of a defect in a 2D semiconductor or insulator", "host": "monolayer MoSe₂ (2H)", "formula": "MoSe2", "defect": "Ru on a site of Mo beside an adatom of H", "symbol": "Ru_Mo–H_ad", "series": ["Atoms on a site of Mo, beside an adatom of H, in monolayer MoSe₂, with what is put in changing", "Monolayers with Ru on the site of a cation beside H as an adatom, with the host changing"], "method": "Plane-wave PAW DFT in our DFT code, on a free-standing monolayer that repeats only in its plane, with no symmetry and no vibrations. r²SCAN+rVV10 made 113 rough relaxations in a cell of 48 sites at one k-point, from different sites, remade bonds, random moves and net spins, and from the lowest neutral shapes among 120 relaxations in a learned potential. The search had no starts from the learned potential PET-MAD. In 3,051 other cases its starts gave a neutral form over 0.1 eV (4% of a typical gap) below the other first starts' in 1.0%, and such a form of another defect in 2.4%. That test covered only neutral states. r²SCAN+rVV10 relaxed the lowest few at each charge in the main cell of 108 sites at Γ, and HSE06, which has no dispersion here, relaxed the lowest few of those, and each charge's shape at the next. r²SCAN+rVV10 also tried HSE06's lowest. rev-vdW-DF2 relaxed only r²SCAN+rVV10's lowest, or failing that HSE06's. Each of these three functionals has its own lattice, which is held. Forces were brought under 0.025 eV/Å. The charges from −2 to +2 were tried. The screened hybrid is a single point on HSE06's structure. It is r²SCAN with a share of exact exchange that follows the sheet's calculated screening, from 6% at short range to 100% at long range. Spin–orbit coupling is only in the values that name it, which are single points with any moment along the normal. Each listed charge's lowest state in the main cell was tested by our DFT code's search for lower electronic states. A charged cell is corrected to a lone defect by our own form of the dielectric-slab correction (after Komsa and others, Phys. Rev. X 4, 031044), with r²SCAN+rVV10's static polarisabilities and the far atoms' potentials.", "lab_check_and_known_error": "This kind missed its lab check for levels, sites and ionisation energies, and passed it for the type of doping. The levels were measured by tunnelling in Mo and W dichalcogenides on substrates, while these sheets are free, and are themselves uncertain by 0.1 to 0.35 eV. With spin–orbit shifts added, HSE06's one-electron levels missed 21 measured depths by 0.30 eV on average (14% of the gap, against a mark of 10%), mostly by being shallower, and ordered 87% of clearly different pairs rightly. Its charge transition levels missed 12 by 0.29 eV (15%), the screened hybrid's by 0.27 (14%), and both ordered only 55% rightly. HSE06 had the measured type of doping in 24 of 26 cases, and the site, shape or spin in 10 of 14, some of them measured on thicker crystals, and two hosts' ionisation energies missed by 3% on average. Before doubtful measurements were set aside those were 25 of 29, 10 of 15 and, for three hosts, 6%. No formation energy was checked against a measurement. In r²SCAN+rVV10, and mostly in Mo and W dichalcogenides, a cell about twice as large moved formation energies and levels by 0.02 eV on average (under 1% of the mean energy or gap), though a shallow carrier's can move by 0.2. In that functional VASP repeated 49 formation energies to 0.02 eV on average (0.7% of their mean size), and 99 levels to under 0.01 eV (0.3% of the gap). In 59 cases from across this kind, a search with three times the starts found an HSE06 state that was over 0.1 eV lower (4% of a typical gap) at 10 of 195 charges, by up to 0.85 eV, though at none in a Mo or W dichalcogenide.", "definitions": "A defect counts as named while its guests stay near their sites and no other atom leaves its own by most of a bond. Other defects of the same atoms, such as swaps, weren't searched in full. Charge transition levels are thermodynamic, between the lowest shapes and spins found at each charge, and include the weakly screened energy of charging a sheet in vacuum. Of the band gaps, only the screened hybrid's and G₀W₀'s have that energy too, so a level just beyond another method's edge (a negative depth) can be inside a free sheet's gap. The screened hybrid's depths can be a few tenths of an eV too large, as its gap is mostly wider than G₀W₀'s and lacks spin–orbit coupling. A substrate or a dielectric would narrow the gap, and make donors and acceptors shallower. A carrier spreads over the cell if its mean weight on the outer half of the atoms is over 60% of that on all. A charge that is only such a carrier isn't counted, and a method that doesn't hold a charge has no value for its levels. A defect that is positive at mid-gap acts as a donor, and one that is negative as an acceptor, while a neutral one may still be a deep trap. There two charges are given where a level lies within 0.1 eV, and a neutral defect's spread carrier counts as given up. The screening length is 2π times the in-plane polarisability. One-electron levels are Kohn–Sham eigenvalues above that method's valence band, aligned by the far atoms with no charge correction. They're among the ten bands on either side of the last filled one, less those that spread over the cell. Without spin or spin–orbit coupling each holds two electrons. HSE06's solid reservoirs have r²SCAN+rVV10's cells, which are scaled to its own minimum unless they hold layers, chains or molecules. In a limit that is rich in one of the host's elements, the monolayer sets the other's, and no further compound is considered. A method in which the monolayer is unstable against its elements has no such limits. Heights count from the bent sheet, and nearest atoms are in Å from the defect's middle, with z along the normal. Moments are Hirshfeld's. A small v is a vacancy.", "notes": ["HSE06 suits metals poorly, so its formation energies that rest on metallic Ru are less sure, though the levels don't rest on that. In HSE06, r²SCAN+rVV10 and rev-vdW-DF2 that metal has a cohesion of about 5.3, 6.7 and 7.2 eV an atom.", "In HSE06 and r²SCAN+rVV10 neutral Ru_Mo–H_ad is metastable, since the same atoms are lower as another defect, which is described at the end. No barrier between them was calculated, and no other neutral value is of that form.", "In r²SCAN+rVV10 the level to the charge +2 lies well inside the valence band, and isn't listed.", "In HSE06 the level to the charge -2 lies well inside the conduction band, and isn't listed."], "host_values": {"lattice_constants_Å": {"HSE06": [3.281], "r²SCAN+rVV10": [3.304], "rev-vdW-DF2": [3.304]}, "bonds_in_HSE06_Å": {"Mo–Se": [2.51]}, "band_gap_eV": {"HSE06": 1.98, "screened hybrid": 2.44, "r²SCAN+rVV10": 1.57, "rev-vdW-DF2": 1.49, "r²SCAN+rVV10 with spin–orbit coupling": 1.46, "G₀W₀ from r²SCAN, on HSE06's structure": 2.18}, "valence_band_from_the_vacuum_eV": {"HSE06": -5.72, "screened hybrid": -5.99, "r²SCAN+rVV10": -5.58, "rev-vdW-DF2": -5.53, "r²SCAN+rVV10 with spin–orbit coupling": -5.48}, "static_screening_length_in_r²SCAN+rVV10_Å": 49.5, "carriers_trapped_by_the_perfect_sheet": {"about": "In the same cells and methods, the sheet with no defect was searched for a pair of holes or of electrons that traps itself, from joined atoms and broken bonds, and in HSE06 for a single carrier, from a few distortions. A positive depth means that they are lower trapped than in the band, and a negative one that the state is metastable. No barrier to trapping was calculated, and none of this was checked against a measurement.", "states": [{"carriers": "an electron", "structure_in_HSE06": "No bond is made or broken. The largest moment is 0.53 μB, on Mo.", "transition": "(0/-1)", "below_the_conduction_band_eV": {"HSE06": -0.29, "screened hybrid": -0.07}}]}, "formation_energy_eV_per_formula_unit": {"HSE06": -2.31, "r²SCAN+rVV10": -2.05, "rev-vdW-DF2": -1.85}}, "formation_energy_when_neutral_eV": {"caution": "Some of these results are doubtful; see the notes after them.", "from hcp Ru, H₂ gas and bcc Mo": {"HSE06": 2.76, "r²SCAN+rVV10": 2.95, "rev-vdW-DF2": 2.93}, "on the two limits": "They are lower bounds, since a guest's own compounds with the host's elements may form first, which can raise them by several eV.", "Mo-rich, with Ru from hcp Ru and H from H₂ gas": {"HSE06": 2.76, "r²SCAN+rVV10": 2.95, "rev-vdW-DF2": 2.93}, "Se-rich, with Ru from hcp Ru and H from H₂ gas": {"HSE06": 0.45, "r²SCAN+rVV10": 0.9, "rev-vdW-DF2": 1.09}, "notes_on_the_results": {"caution": ["At the charge 0 the same atoms were 0.1 eV lower as another defect, in HSE06, which isn't counted."]}}, "energy_to_part_it_into_its_two_neutral_defects_eV": {"HSE06": 1.09, "r²SCAN+rVV10": 1.12, "rev-vdW-DF2": 1.09}, "charge_with_the_Fermi_level_at_mid_gap": {"HSE06": "0", "screened hybrid": "0", "r²SCAN+rVV10": "0", "rev-vdW-DF2": "+1 or 0"}, "charges_stable_within_the_gap": {"HSE06": [1, 0, -1], "screened hybrid": [1, 0, -1]}, "charge_transition_levels": [{"transition": "(+1/0)", "caution": "Some of these results are doubtful; see the notes after them.", "from_the_vacuum_eV": {"HSE06": -4.89, "screened hybrid": -4.87, "r²SCAN+rVV10": -4.91, "rev-vdW-DF2": -4.87, "r²SCAN+rVV10 with spin–orbit coupling": -4.91}, "above_the_valence_band_eV": {"HSE06": 0.83, "screened hybrid": 1.12, "r²SCAN+rVV10": 0.67, "rev-vdW-DF2": 0.67, "r²SCAN+rVV10 with spin–orbit coupling": 0.57}, "below_the_conduction_band_eV": {"HSE06": 1.15, "screened hybrid": 1.32, "r²SCAN+rVV10": 0.9, "rev-vdW-DF2": 0.83, "r²SCAN+rVV10 with spin–orbit coupling": 0.89}, "notes_on_the_results": {"caution": ["At the charge 0 the same atoms were 0.1 eV lower as another defect, in HSE06, which isn't counted."]}}, {"transition": "(0/-1)", "caution": "Some of these results are doubtful; see the notes after them.", "from_the_vacuum_eV": {"HSE06": -4.14, "screened hybrid": -4.1, "r²SCAN+rVV10": -4.16, "rev-vdW-DF2": -4.21, "r²SCAN+rVV10 with spin–orbit coupling": -4.16}, "above_the_valence_band_eV": {"HSE06": 1.58, "screened hybrid": 1.89, "r²SCAN+rVV10": 1.42, "rev-vdW-DF2": 1.32, "r²SCAN+rVV10 with spin–orbit coupling": 1.32}, "below_the_conduction_band_eV": {"HSE06": 0.4, "screened hybrid": 0.55, "r²SCAN+rVV10": 0.15, "rev-vdW-DF2": 0.17, "r²SCAN+rVV10 with spin–orbit coupling": 0.14}, "notes_on_the_results": {"caution": ["At the charge 0 the same atoms were 0.1 eV lower as another defect, in HSE06, which isn't counted."]}}], "agreement_of_the_methods": "HSE06, r²SCAN+rVV10 and rev-vdW-DF2 agree on the sign of the formation energy from the elements, and span 0.19 eV, or 6% of the largest. HSE06, screened hybrid, r²SCAN+rVV10 and rev-vdW-DF2 agree on its charge at mid-gap, though a level lies close to there. From the vacuum, the 4 functionals' (+1/0) levels span 0.04 eV, or 2% of HSE06's gap. From the vacuum, the 4 functionals' (0/-1) levels span 0.11 eV, or 6% of HSE06's gap.", "states": [{"charge": 1, "method": "HSE06", "net_spin_μB": 0, "structure": "One Ru lies 0.19 Å along the normal and 0.13 Å sideways from a site of Mo, with 6 Se at 2.42 (×3), 2.48 (×2) and 3.05 Å and 6 Mo at 3.17 (×2), 3.29 (×2) and 3.40 (×2) Å. One H lies 1.18 Å beyond the sheet's outer plane of atoms, leaning from its nearest atom, with 1 Se at 1.50 Å. The Ru and the H are 4.55 Å apart.", "Bader_charges_e": ["Ru +0.22", "H -0.10"], "one_electron_levels_in_the_gap_eV": {"HSE06": ["1.61 (×2): empty, 48% on Mo, 31% on Se, 22% on Ru"], "r²SCAN+rVV10 with spin–orbit coupling": ["1.06 (×2): empty", "1.10 (×2): empty"]}, "charge_correction_eV": 0.73, "nearest_atoms": ["Ru 1.45 0.84 -0.17", "H -1.45 -0.84 2.90", "Se -0.43 -0.25 1.98", "Se 2.92 -0.14 1.56", "Se 1.34 2.60 1.57", "Se -0.28 -0.16 -1.52", "Se 1.31 2.71 -1.70", "Se 3.00 -0.22 -1.70", "Se -1.97 -3.06 1.70", "Se -3.64 -0.18 1.70", "Mo 2.97 3.62 -0.05", "Mo 4.62 0.76 -0.05", "Mo -0.31 -2.06 0.11", "Mo -1.94 0.76 0.11", "Mo -0.31 3.61 0.01", "Mo 2.97 -2.07 0.01", "Se 1.36 -3.03 1.70", "Se -1.94 2.70 1.70", "Mo -3.59 -2.07 0.05"]}, {"charge": 0, "method": "HSE06", "net_spin_μB": 1, "structure": "One Ru lies 0.20 Å along the normal and 0.32 Å sideways from a site of Mo, with 6 Se at 2.39, 2.42 (×2), 2.45, 2.52 and 3.12 Å and 5 Mo at 3.03, 3.10, 3.16 and 3.48 (×2) Å. One H lies 1.17 Å beyond the sheet's outer plane of atoms, leaning from its nearest atom, with 1 Se at 1.50 Å. The Ru and the H are 4.60 Å apart.", "largest_moments_μB": ["Mo 0.40", "Ru 0.38", "Se 0.11", "Mo 0.10", "Mo 0.05"], "Bader_charges_e": ["Ru +0.25", "H -0.11"], "one_electron_levels_in_the_gap_eV": {"HSE06": ["0.66: up, filled, 46% on Mo, 36% on Se, 18% on Ru", "1.78: up, empty, 57% on Mo, 26% on Se, 16% on Ru", "1.72: down, empty, 48% on Mo, 31% on Se, 21% on Ru", "1.85: down, empty, 60% on Mo, 25% on Se, 15% on Ru"], "r²SCAN+rVV10 with spin–orbit coupling": ["0.07: filled", "0.68: filled", "1.20: empty", "1.26: empty", "1.32: empty"]}, "nearest_atoms": ["Ru 1.52 0.79 -0.18", "H -1.52 -0.79 2.89", "Se -0.54 -0.20 1.93", "Se -0.38 -0.10 -1.44", "Se 2.98 -0.26 -1.77", "Se 1.19 2.58 1.57", "Se 2.89 -0.16 1.58", "Se 1.17 2.68 -1.68", "Se -2.09 -3.05 1.70", "Se -3.80 -0.18 1.73", "Mo 4.55 0.72 -0.07", "Mo 2.83 3.60 -0.05", "Mo 2.88 -2.06 -0.01", "Mo -0.44 -2.05 0.11", "Mo -2.15 0.79 0.13", "Mo -0.49 3.62 0.02", "Se -2.10 2.71 1.72", "Se 1.25 -3.00 1.69", "Mo -3.72 -2.07 0.06", "Se 4.50 2.66 -1.69"]}, {"charge": -1, "method": "HSE06", "net_spin_μB": 0, "structure": "One Ru lies 0.20 Å along the normal and 0.50 Å sideways from a site of Mo, with 5 Se at 2.38 (×2), 2.45, 2.47 and 2.52 Å and 4 Mo at 2.89, 3.03, 3.06 and 3.54 Å. From it, that site's other neighbours are 1 Se at 3.20 Å. One H lies 1.16 Å beyond the sheet's outer plane of atoms, leaning from its nearest atom, with 1 Se at 1.50 Å. The Ru and the H are 4.69 Å apart.", "Bader_charges_e": ["Ru +0.22", "H -0.13"], "one_electron_levels_in_the_gap_eV": {"HSE06": ["0.11: filled, 57% on Mo, 30% on Se, 14% on Ru", "0.81: filled, 50% on Mo, 33% on Se, 17% on Ru"], "r²SCAN+rVV10 with spin–orbit coupling": ["0.07 (×2): filled", "0.17 (×2): filled", "0.82 (×2): filled", "1.39 (×2): empty"]}, "charge_correction_eV": 0.71, "nearest_atoms": ["Ru 1.60 0.75 -0.19", "H -1.60 -0.75 2.89", "Se -0.65 -0.16 1.90", "Se -0.44 -0.03 -1.34", "Se 1.02 2.51 1.53", "Se 2.86 -0.19 1.60", "Se 2.96 -0.31 -1.83", "Se 1.04 2.64 -1.65", "Se -2.19 -3.04 1.71", "Se -3.92 -0.18 1.74", "Mo 4.49 0.67 -0.09", "Mo 2.70 3.57 -0.04", "Mo 2.80 -2.06 -0.03", "Mo -0.54 -2.05 0.12", "Mo -2.30 0.83 0.14", "Mo -0.67 3.63 0.02", "Se 4.38 2.63 -1.69", "Se -2.25 2.74 1.73", "Se 1.16 -2.98 1.68", "Se 4.38 2.60 1.57", "Mo -3.82 -2.07 0.06"], "next_states_found": [{"higher_by_eV": {"HSE06": 0.1}, "net_spin_μB": 2, "structure": "One Ru lies 0.23 Å along the normal and 0.42 Å sideways from a site of Mo, with 6 Se at 2.40 (×2), 2.47 (×3) and 3.19 Å and 4 Mo at 2.99 (×2) and 3.35 (×2) Å. One H lies 1.17 Å beyond the sheet's outer plane of atoms, leaning from its nearest atom, with 1 Se at 1.49 Å. The Ru and the H are 4.67 Å apart."}, {"higher_by_eV": {"HSE06": 0.13}, "net_spin_μB": 0, "structure": "One Ru lies 0.22 Å along the normal and 0.46 Å sideways from a site of Mo, with 5 Se at 2.41 (×2) and 2.47 (×3) Å and 4 Mo at 2.95 (×2) and 3.35 (×2) Å. From it, that site's other neighbours are 1 Se at 3.21 Å. One H lies 1.17 Å beyond the sheet's outer plane of atoms, leaning from its nearest atom, with 1 Se at 1.49 Å. The Ru and the H are 4.70 Å apart. Its moments are opposed (a broken-symmetry state), so this isn't a true gap between multiplets."}]}], "lowest_neutral_shapes_of_the_search": [{"method": "r²SCAN+rVV10, roughly, in the small cell", "above_the_lowest_eV": 0.0, "net_spin_μB": 1, "structure": "One Ru lies 0.20 Å along the normal and 0.32 Å sideways from a site of Mo, with 6 Se at 2.41, 2.43, 2.46 (×2), 2.54 and 3.13 Å and 5 Mo at 3.03, 3.12, 3.18 and 3.50 (×2) Å. One H lies 1.17 Å beyond the sheet's outer plane of atoms, leaning from its nearest atom, with 1 Se at 1.50 Å. The Ru and the H are 4.63 Å apart."}, {"method": "r²SCAN+rVV10, roughly, in the small cell", "above_the_lowest_eV": 0.3, "net_spin_μB": 1, "structure": "One Ru lies 0.19 Å along the normal and 0.39 Å sideways from a site of Mo, with 5 Se at 2.40, 2.44 (×2), 2.48 and 2.54 Å and 4 Mo at 2.98, 3.06, 3.19 and 3.49 Å. From it, that site's other neighbours are 1 Se at 3.47 Å. One H lies 1.57 Å along the normal and 0.86 Å sideways from a site of Mo, with 1 Se at 1.50 Å. The Ru and the H are 2.18 Å apart."}, {"method": "r²SCAN+rVV10, roughly, in the small cell", "above_the_lowest_eV": 0.86, "net_spin_μB": 1, "structure": "One Ru lies 0.35 Å sideways from a site of Mo, with 6 Se at 2.44 (×3), 2.51 (×2) and 2.56 Å and 4 Mo at 3.01, 3.10, 3.20 and 3.57 Å. One H lies 1.20 Å beyond the sheet's outer plane of atoms, in line with a site of Se along the normal, with 1 Se at 1.49 Å. Around a taken site of Mo, Se–Se has closed from 3.31 to 2.86 Å. The Ru and the H are 3.43 Å apart."}, {"method": "r²SCAN+rVV10, roughly, in the small cell", "above_the_lowest_eV": 1.1, "net_spin_μB": 3, "structure": "One Ru lies 0.05 Å along the normal and 0.16 Å sideways from a site of Mo, with 6 Se at 2.48 (×2), 2.49, 2.51 and 2.54 (×2) Å and 6 Mo at 3.21 (×2), 3.31, 3.41, 3.47 and 3.52 Å. One H lies 1.09 Å beyond the sheet's outer plane of atoms, leaning from its nearest atom, with 1 Se at 1.52 Å. The Ru and the H are 3.16 Å apart."}], "the_same_neutral_atoms_as_another_defect": {"lower_by_eV": {"HSE06": 0.07, "r²SCAN+rVV10": 0.02}, "method": "HSE06", "net_spin_μB": 1, "structure": "One Ru lies 0.36 Å sideways from a site of Mo, with 6 Se at 2.41 (×2), 2.50 (×2) and 2.54 (×2) Å and 4 Mo at 2.99, 3.07, 3.21 and 3.46 Å. One H lies in the sheet's middle plane, bridging two atoms, with 2 Mo at 1.79 Å. The Ru and the H are 2.47 Å apart."}, "run_times": ["r²SCAN+rVV10 single point in our DFT code (48 atoms): 16 s on 4 vCPUs (AMD EPYC).", "r²SCAN+rVV10 rough relaxations of the search, up to eight in turn, in our DFT code, 21 runs (49 atoms): 86 to 3,802 s each on 4 vCPUs (AMD EPYC 9755).", "relaxations with a learned potential, and not DFT (49 atoms): 3 s on one shared H100.", "r²SCAN+rVV10 single point in our DFT code, 6 runs (108 to 109 atoms): 47 to 435 s each on 16 vCPUs (AMD EPYC, AMD EPYC 9755, Intel Xeon 6975P-C).", "r²SCAN+rVV10 relaxation in our DFT code, 13 runs (109 atoms): 156 to 562 s each on 16 vCPUs (AMD EPYC 9755, Intel Xeon 6975P-C).", "HSE06 single point in our DFT code (108 atoms): 20 s on one H200.", "HSE06 relaxation in our DFT code, 15 runs (109 atoms): 16 to 42 s each on one H100.", "r²SCAN+rVV10 search for a lower electronic state in our DFT code, 6 runs (109 atoms): 479 to 1,067 s each on 16 vCPUs (AMD EPYC 9755, Intel Xeon 6975P-C, Intel Xeon Platinum 8488C).", "HSE06 search for a lower electronic state in our DFT code, 6 runs (109 atoms): 62 to 371 s each on one H100.", "screened hybrid single point in our DFT code (108 atoms): 43 s on one H200.", "screened hybrid single point with a search for a lower electronic state in our DFT code, 4 runs (109 atoms): 56 to 189 s each on one H100.", "rev-vdW-DF2 single point in our DFT code (108 atoms): 37 s on 16 vCPUs (AMD EPYC).", "rev-vdW-DF2 relaxation with a search for a lower electronic state in our DFT code, 4 runs (109 atoms): 193 to 690 s each on 16 vCPUs (AMD EPYC 9755, Intel Xeon 6975P-C).", "r²SCAN+rVV10 spin–orbit single point in our DFT code (108 atoms): 20 s on one H200.", "r²SCAN+rVV10 spin–orbit single point with a search for a lower electronic state in our DFT code, 4 runs (109 atoms): 25 to 78 s each on one H100."]}